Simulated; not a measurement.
{"formula": "CaScAs", "space_group": "I4/mmm", "property": "orbital make-up of the electronic states", "method": {"name": "r²SCAN, with Löwdin's projections of the states", "program": "our DFT code", "known_error": "In our tests on 61 crystals, our DFT code and VASP agreed within 0.05 eV on a centre and 1 point on a share nine times in ten, but another choice of orbitals often changes a share by 10 to 60% of itself, and typically moves a centre by 0.1 eV, or by 0.3 for an early metal's d and 0.7 for a metal's p."}, "notes": ["Our DFT code projects the states on free atoms' orbitals, made orthogonal by Löwdin's method, and our own script averages over energy, so counts and shares are approximate.", "A shell's centre is the mean energy of the middle 80% of its filled states, over all its element's atoms, and its marks are the means around their 10% and 90% points. Its count includes its share of the bonds, so a formally empty shell has one too.", "Energies are from the Fermi level, and states are counted down to −17 eV. A shell may have gaps between its marks, so its centre is a mean and needn't be a level. Weight in a distant band can pull a mark far out, and the centre too.", "Densities of states are of both spins, and are converged to about 5%, except beside narrow peaks and in dips. Those at the Fermi level are averaged over about 0.1 eV, so beside a steep edge they take in its tail.", "The rest of the states lies in shells that aren't named, such as most elements' outer s, or in no orbital, as between the atoms. Most metals' empty p shells aren't projected on, so their neighbours' counts and shares take in part of that weight.", "The empty d shell of Ca is projected on for the shares, and not for the counts.", "The d shells of Ca and Sc are wide enough to take in part of the neighbours' states, so their weight in the filled states and at the Fermi level can be too high.", "The remaining notes are on the crystal's structure and ground state.", "r²SCAN can give a metal moments that are too large, or that the real one lacks, and can choose the wrong order."], "caution": "The crystal's structure or ground state is in some doubt; see the notes after the results.", "values": {"filled_shells": {"Sc 3d": {"electrons_per_atom": 1.9, "centre_eV": -1.7, "lower_mark_eV": -5.3, "upper_mark_eV": -0.3}, "As 4s": {"electrons_per_atom": 1.7, "centre_eV": -11.49, "lower_mark_eV": -11.8, "upper_mark_eV": -10.5}, "As 4p": {"electrons_per_atom": 4.6, "centre_eV": -3.46, "lower_mark_eV": -4.6, "upper_mark_eV": -2.5}}, "states_at_the_fermi_level_per_eV_per_atom": 0.47, "mean_states_per_eV_per_atom_in_ranges_from_the_fermi_level": {"−1.5 to 0 eV": 0.4, "−0.3 to 0 eV": 0.34, "0 to 0.3 eV": 0.73, "0 to 1.5 eV": 0.87}, "shares_at_the_fermi_level_percent": {"Sc 3d": 61, "Ca 3d": 25, "As 4p": 3, "the rest": 10}, "states_at_the_fermi_level_per_eV_per_atom_of_its_element": {"Ca 3d": 0.36, "Sc 3d": 0.87, "As 4s": 0.005, "As 4p": 0.048}}, "structure": {"cell": {"a": 4.311, "c": 15.37}, "sites": [["Ca", "4e", 0, 0, 0.1751], ["Sc", "4c", 0, 0.5, 0], ["As", "4e", 0, 0, 0.3732]], "relaxed_in": "r²SCAN", "starting_structure": "a calculated one, made by putting other elements into a structure from the Materials Project or the Crystallography Open Database and relaxing it with the learned potential PET-OMat"}, "ground_state": {"method": "r²SCAN", "program": "our DFT code", "energy_above_hull_meV_per_atom": 14, "magnetic_order": "ferromagnetic", "kind_of_order_is_decided_in_this_method": false}, "notes_on_the_results": {"notes": ["Within 1.5 eV of the Fermi level the density of states, per eV and atom and averaged over about 0.1 eV, is highest (1.27) at +0.60 eV. It stays above half of that from +0.08 to +1.28 eV. Within 1.5 eV of the Fermi level it is lowest (0.20) at the lower end of that range.", "The remaining notes are on the crystal's structure and ground state.", "The magnetic order is undecided, since the lowest states are too close to rank with confidence."]}, "run_times": {"this_property": ["Our DFT code, r²SCAN single point with density of states, 2 runs (6 atoms, 9×9×9 k-mesh, 16×16×16 k-mesh for the density of states, spin-polarised): 30 to 31 s each on 16 vCPUs (AMD EPYC).", "Of these, the runs added for the analysis of the shells (methods run: r²SCAN) used 8.0 vCPU-minutes.", "Of these, the runs added for the analysis of the Fermi level (methods run: r²SCAN) used 8.3 vCPU-minutes.", "A calculation may also rest on runs that weren't added for it."]}}